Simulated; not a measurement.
{"formula": "SrCa2Rh", "space_group": "Cmcm", "property": "core-level shift in X-ray photoemission", "of": {"line": "Ca 2p", "reference": "calcium, in space group 225"}, "method": {"name": "r²SCAN without spin–orbit coupling, with a core electron lifted to the Fermi level on one atom in a supercell of 48 atoms, and the valence electrons relaxed (ΔSCF). Our own script subtracts the reference crystal's result", "program": "VASP 6.6.1", "known_error": "In our tests on 43 lines of metals it missed the measured shifts by 0.3 eV on average, and Pd's and Pt's in intermetallics were about 0.6 too high."}, "notes": ["A positive shift is a higher binding energy than the reference's. The initial-state part is from the level's depth in the ground state, and the screening part is positive where the hole is screened less well than in the reference. Satellites, vibrations and surfaces are left out.", "The level's depth is from the crystal's own cell, and the screening part from two runs of the supercell with the same settings, with the hole and without. There the hole's atom is a species of its own, and the others may have softer PAW files.", "The reference was calculated at its measured structure."], "structure": {"cell": {"a": 4.187, "b": 12.84, "c": 9.555}, "sites": [["Sr", "4c", 0, 0.0776, 0.25], ["Ca", "8f", 0, 0.3441, 0.0709], ["Rh", "4c", 0, 0.753, 0.25]], "relaxed_in": "r²SCAN", "starting_structure": "a calculated one from the Alexandria database"}, "values": {"binding_energy_from_the_fermi_level_eV": 345.53, "binding_energy_shift_eV": -0.67, "initial_state_part_eV": -1.01, "screening_part_eV": 0.34, "counted_from": "the Fermi level", "reference_counted_from": "the Fermi level"}, "ground_state": {"method": "r²SCAN", "program": "our DFT code", "energy_above_hull_meV_per_atom": 26, "magnetic_order": "none"}, "run_times": {"this_property": ["VASP, r²SCAN ground state with its core levels, 2 runs: 11 s (1 atom, 17×17×17 k-mesh) and 4.2 min (8 atoms, 400 k-points) on 16 vCPUs.", "VASP, r²SCAN ΔSCF core-level binding energy from a ground state and a core-hole run, 2 runs: 15 min (27 atoms, 3×3×3 k-mesh) and 35 min (48 atoms, 16 k-points) on 16 vCPUs.", "Together these used 15 vCPU-hours.", "Its runs, timed or not, include those on its reference."]}}